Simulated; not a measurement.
{"formula": "RbNaZn3O4", "space_group": "Cm", "property": "orbital make-up of the electronic states", "method": {"name": "r²SCAN, with Löwdin's projections of the states", "program": "our DFT code", "known_error": "In our tests on 61 crystals, our DFT code and VASP agreed within 0.05 eV on a centre and 1 point on a share nine times in ten, but another choice of orbitals often changes a share by 10 to 60% of itself, and typically moves a centre by 0.1 eV, or by 0.3 for an early metal's d and 0.7 for a metal's p."}, "notes": ["Our DFT code projects the states on free atoms' orbitals, made orthogonal by Löwdin's method, and our own script averages over energy, so counts and shares are approximate.", "A shell's centre is the mean energy of the middle 80% of its filled states, over all its element's atoms, and its marks are the means around their 10% and 90% points. Its count includes its share of the bonds, so a formally empty shell has one too.", "What a shell has below the lowest energy that is counted, as in the 2s bands of N, O and F, is left out, so its count can be short.", "In our tests against measurement (in arXiv:1505.05245 and arXiv:2007.11150), r²SCAN put the d states of Zn and Cd 1.6 to 3.2 eV too high.", "Energies are from the valence-band top, and states are counted down to −12 eV, or −17 for Rb 4p and Zn 3d. A shell may have gaps between its marks, so its centre is a mean and needn't be a level. Weight in a distant band can pull a mark far out, and the centre too.", "The shares of the highest filled and the lowest empty state are means over any states that are degenerate with them. Those within 0.3 eV can differ, since a flatter band nearby can outweigh that state.", "These states are calculated without spin–orbit coupling, which would split Rb 4p.", "The remaining notes are on the crystal's structure and ground state.", "The gap of an oxide of Zn, Cd, In or tetravalent Sn in r²SCAN is often half the real one."], "caution": "Some of these results are doubtful; see the notes after them.", "values": {"filled_shells": {"Rb 4p": {"electrons_per_atom": 6.0, "centre_eV": -10.13, "lower_mark_eV": -10.5, "upper_mark_eV": -9.7}, "Zn 3d": {"electrons_per_atom": 9.9, "centre_eV": -4.9, "lower_mark_eV": -5.8, "upper_mark_eV": -2.7}, "O 2p": {"electrons_per_atom": 5.4, "centre_eV": -2.32, "lower_mark_eV": -5.6, "upper_mark_eV": -0.5}}, "shares_within_0.3_eV_of_the_valence_band_top_percent": {"O 2p": 85, "Zn 3d": 13, "the rest": 2}, "shares_within_0.3_eV_of_the_conduction_band_bottom_percent": {"O 2p": 11, "Zn 3d": 1, "the rest": 88}, "shares_of_the_highest_filled_state_percent": {"O 2p": 86, "Zn 3d": 13, "the rest": 1}, "shares_of_the_lowest_empty_state_percent": {"O 2p": 6, "Zn 3d": 1, "the rest": 93}}, "structure": {"cell": {"a": 11.837, "b": 3.419, "c": 8.346, "beta": 133.16}, "sites": [["Rb", "2a", 0, 0, 0], ["Na", "2a", 0.3817, 0, 0.5538], ["Zn", "2a", 0.1949, 0, 0.8325], ["Zn", "2a", 0.6376, 0, 0.4485], ["Zn", "2a", 0.8178, 0, 0.1997], ["O", "2a", 0.2142, 0, 0.6226], ["O", "2a", 0.4068, 0, 0.1977], ["O", "2a", 0.6331, 0, 0.8657], ["O", "2a", 0.7418, 0, 0.3393]], "relaxed_in": "r²SCAN", "starting_structure": "a calculated one, made by putting other elements into a structure from the Materials Project or the Crystallography Open Database and relaxing it with the learned potential PET-OMat"}, "ground_state": {"method": "r²SCAN", "program": "our DFT code", "energy_above_hull_meV_per_atom": 8, "magnetic_order": "none"}, "notes_on_the_results": {"notes": ["The highest energy at which Rb 4p holds most of the states is −9.48 eV, and the next band begins 3.35 eV above that.", "The rest of the states lies in shells that aren't named, such as most elements' outer s, or in no orbital, as between the atoms. At the conduction-band bottom it is so large that the named shells are a poor description. Most metals' empty p shells aren't projected on, so their neighbours' counts and shares take in part of that weight."]}, "run_times": {"this_property": ["Our DFT code, r²SCAN single point with density of states (9 atoms, 8×8×8 k-mesh, 17×17×17 k-mesh for the density of states): 82 s on 16 vCPUs (Intel Xeon)."]}}